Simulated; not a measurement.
{"formula": "PrNi3In6", "space_group": "Pmmn", "property": "relaxed structure and formation energy", "method": {"name": "r²SCAN", "program": "our DFT code", "known_error": "On compounds of trivalent lanthanides with 4f in the core in our tests, it missed measured volumes by 1.5% and five formation enthalpies by 0.1 eV per atom on average. Its competing phases and elements may have used any of our builds. Put on one zero, their energies agreed within 0.13 meV per atom in nine of ten, but about one magnetic run in fifty ended in another state."}, "notes": ["A learned potential took the relaxation's first steps, and DFT finished it. No distortion of lower symmetry was looked for, except any that an order of spins or orbitals brings, so the crystal may be unstable against one.", "The hull is built from a list of measured and predicted phases of these elements, in the same method. Most of those were relaxed by a learned potential and then loosely by DFT, which in a few left the potential's cell as it was.", "The states at the Fermi level are averaged over about 0.1 eV.", "A label such as Ni1 counts that element's sites, in the structure's order.", "The formation energy is relative to double hcp Pr, ferromagnetic fcc Ni and tetragonal In.", "Our list of phases has no other structure of this formula, so none was compared.", "Pr is calculated as trivalent, with its 4f electrons held in the core, so their moment and levels are left out. Its PAW file is pslibrary's, regenerated with an added f projector that was set by agreement with VASP.", "Holding 4f in the core leaves false steps in formation energy from one lanthanide to the next. The energy above the hull mostly cancels these steps. A frozen 4f shell overstates the lanthanides' contraction."], "structure": {"origin_choice": 2, "cell": {"a": 4.35, "b": 7.569, "c": 12.099}, "sites": [["Pr", "2a", 0.25, 0.25, 0.178], ["Ni", "2b", 0.25, 0.75, 0.0362], ["Ni", "4e", 0.25, 0.5755, 0.4341], ["In", "2a", 0.25, 0.25, 0.4891], ["In", "2b", 0.25, 0.75, 0.2498], ["In", "4e", 0.25, 0.0513, 0.9174], ["In", "4e", 0.25, 0.5449, 0.6603]], "relaxed_in": "r²SCAN", "before_relaxation": {"source": "a calculated one from the Open Quantum Materials Database", "space_group": "Pmmn", "origin_choice": 2, "cell": {"a": 4.382, "b": 7.637, "c": 12.191}, "sites": [["Pr", "2a", 0.25, 0.25, 0.1775], ["Ni", "2b", 0.25, 0.75, 0.0339], ["Ni", "4e", 0.25, 0.5761, 0.4343], ["In", "2a", 0.25, 0.25, 0.488], ["In", "2b", 0.25, 0.75, 0.2488], ["In", "4e", 0.25, 0.0505, 0.9163], ["In", "4e", 0.25, 0.5445, 0.6618]]}}, "values": {"formation_energy_eV_per_atom": -0.361, "energy_above_hull_meV_per_atom": 9, "band_gap_eV": 0.0, "states_at_fermi_level_per_eV_per_atom": 0.42, "unenhanced_sommerfeld_coefficient_mJ_per_K2_per_mol_of_atoms": 0.98, "density_g_per_cm3": 8.39, "volume_Å3_per_atom": 19.92, "magnetic_order_without_4f_moments": "none", "dimensions_of_bonding": 3, "is_polar": false, "nearest_neighbours_Å": {"Ni–In": 2.55, "Pr–In": 3.31}, "neighbours": {"Pr": "13 In at 3.31 to 3.88 Å and 2 Ni at 3.38 Å", "Ni1": "7 In (1 at 2.58 and 6 at 2.70 Å) and 2 Pr at 3.38 Å", "Ni2": "7 In at 2.55 to 2.75 Å and 3 Ni (1 at 2.64 and 2 at 2.93 Å)", "In1": "6 Ni (2 at 2.55 and 4 at 2.71 Å), 6 In (2 at 3.05 and 4 at 3.23 Å) and 1 Pr at 3.76 Å", "In2": "3 Ni (1 at 2.58 and 2 at 2.59 Å), 8 In (4 at 3.30 and 4 at 3.33 Å) and 2 Pr at 3.88 Å [2 more In at 3.84 Å]", "In3": "3 Ni at 2.70 Å, 6 In at 3.01 to 3.33 Å and 3 Pr (2 at 3.36 and 1 at 3.49 Å)", "In4": "3 Ni (2 at 2.62 and 1 at 2.75 Å), 7 In at 3.05 to 3.30 Å and 2 Pr at 3.31 Å"}, "lowest_mixture_of_other_formulas": [{"formula": "PrNiIn4", "space_group": "Cmcm", "share_of_atoms": 0.6, "formation_energy_eV_per_atom": -0.468, "structure_is_from": "the Materials Project"}, {"formula": "NiIn", "space_group": "P6/mmm", "share_of_atoms": 0.4, "formation_energy_eV_per_atom": -0.222, "structure_is_from": "the Materials Project"}], "energy_above_that_mixture_meV_per_atom": 9}, "notes_on_the_results": {"notes": ["The relaxed crystal is itself among the listed phases, one built by analogy.", "No lower state came from starting with parallel or opposed spins."]}, "run_times": {"relaxation_and_ground_state": ["The learned potential PET-OMat, first guess at the structure, which DFT may not use (20 atoms): 7 s on 4 vCPUs (AMD EPYC).", "Our DFT code, r²SCAN single point, 2 runs (20 atoms): 20 s (96 k-points, light settings) and 32 s (30 k-points, spin-polarised) on 4 vCPUs (AMD EPYC).", "Our DFT code, r²SCAN single point, 9 runs (20 atoms): from 14 s to 31 s (both of those: 96 k-points, spin-polarised, light settings) on 16 vCPUs (AMD EPYC), summing to 3.1 min.", "Our DFT code, r²SCAN relaxation (20 atoms, 135 k-points, 4 steps): 20 s on 16 vCPUs (AMD EPYC).", "Our DFT code, r²SCAN single point with band energies (20 atoms, 112 k-points, bands at 126 k-points): 30 s on 16 vCPUs (AMD EPYC).", "Together these used 67 vCPU-minutes."]}}